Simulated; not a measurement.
{"material": "amorphous Si₅₀B₂₂Mg₁₈Al₁₀ oxide", "nominal_atomic_percent": {"Al": 3.76, "B": 8.27, "Mg": 6.77, "O": 62.41, "Si": 18.8}, "how_its_cells_were_made": "The learned potential PET-MAD-S 1.6 cooled 6 melts of about 100 atoms (starting temperature 3800 to 4500 K) at 110 to 120 K/ps, with its pressure corrected to DFT's, to 45% of their starting temperature, and then to 300 K in a few ps. VASP, in r²SCAN+rVV10 without spin, then relaxed each glass's atoms and volume at 0 K. Springs kept the hot anions from pairing. So fast a quench leaves more disorder than a real glass has, and the composition may really crystallise or unmix.", "caution": "Some of these results are doubtful; see the notes after them.", "cells": 6, "density": {"method": "The volume that VASP's r²SCAN+rVV10 gave after the learned potential's quench.", "known_error": "It was 4% from the measured density (root mean square) in 45 oxide glasses and dense films.", "g_per_cm3": 2.4}, "thermal_conductivity": {"method": "Calculated by the harmonic theory of Allen and Feldman, in r²SCAN+rVV10 without spin, by our plane-wave PAW DFT code. That relaxed each cell's atoms again at its volume, to 0.003 eV/Å, and found its force constants by perturbation theory, at 500 eV and Γ. They were interpolated to 4×4×4 wavevectors, with the long-ranged forces of the Born charges. A mode's diffusivity sums its couplings to the others by the heat flux, and we gave that sum's delta function a Gaussian's standard deviation of 1.5 to 1.6 meV, which is four spacings of the lower half of the modes. The modes have Bose–Einstein statistics, and the structure is frozen at every temperature. Anharmonicity, the long free paths of sound waves, any electrons' heat and a film's interfaces are left out.", "known_error": "It usually reads low, and it failed its check on films. For about 55 bulk oxide glasses at room temperature, it gave a median 0.8 of the measured value, and 0.65 to 1.1 for eight in ten. About a quarter of those were measured as diffusivities, which we multiplied by our own heat capacities. For 19 oxide and nitride films the median was 0.8 too, but that range was 0.5 to 1.6, and it predicted the changes between one laboratory's films no better than assuming none. In–Zn and In–Ga–Zn oxides read 0.45 to 0.75, and no oxide of Hf or Zr could be checked. Other temperatures are nearly unchecked, and the cold values can be much lower still, as Si₃N₄'s was at 100 K.", "numerical_tests": "In tests on three to fourteen oxide cells each, other k-points, a higher cutoff or HSE06 moved the value at 300 K by under 2%. Twice the atoms moved Al₂O₃'s by 2%, and SiO₂'s by −1 ± 8%. VASP's force constants, with our own sum, agreed within 3% in two cells.", "cautions": ["Some of these results are doubtful; see the notes after them."], "at_300_k_w_per_m_k": 0.87, "its_standard_error_over_the_cells": 0.02, "by_cell_at_300_k_w_per_m_k": {"1": 0.837, "2": 0.821, "3": 0.909, "4": 0.816, "5": 0.93, "6": 0.906}, "thermal_diffusivity_at_300_k_mm2_per_s": 0.456, "by_temperature_w_per_m_k": {"100 K": 0.432, "150 K": 0.602, "200 K": 0.721, "250 K": 0.806, "300 K": 0.87, "400 K": 0.955, "500 K": 1.01, "600 K": 1.04}, "notes_on_the_results": {"cautions": ["In cell 5, some interpolated modes away from Γ are imaginary, and are left out."]}}, "minimum_thermal_conductivity": {"method": "Cahill and Pohl's formula, for comparison, with the speeds of sound from Voigt's averages of VASP's r²SCAN+rVV10 elastic constants. For those a learned potential proposed how the ions follow a strain.", "known_error": "For about 75 oxides and nitrides, the value at 300 K was a median 1.0 times the measured one, and 0.7 to 1.6 for eight in ten. Such cells' Young's moduli average about a fifth under the measured ones, so the speeds are probably a tenth low.", "longitudinal_and_transverse_speeds_km_per_s": [5.89, 3.46], "at_300_k_w_per_m_k": 1.1, "at_high_temperature_w_per_m_k": 1.3}, "thermodynamics": {"method": "Our harmonic sums over the same r²SCAN+rVV10 modes of our DFT code, at constant volume.", "known_error": "They weren't checked against measurements. They leave out anharmonicity, expansion, the glass transition and the configurational entropy.", "heat_capacity_j_per_g_k": {"100 K": 0.285, "150 K": 0.448, "200 K": 0.585, "250 K": 0.7, "300 K": 0.795, "400 K": 0.94, "500 K": 1.04, "600 K": 1.11}, "vibrational_entropy_at_300_k_j_per_k_and_mole_of_atoms": 14.3, "zero_point_energy_mev_per_atom": 104.0}, "vibrations": {"method": "Our sums over the same harmonic r²SCAN+rVV10 modes and Allen–Feldman diffusivities of our DFT code, with the cells pooled. A participation ratio is 1 where all atoms share a mode's energy equally.", "known_error": "They weren't checked against measurements. In four cells of various glasses, VASP's wavenumbers agreed within about 5 cm⁻¹ (root mean square). So small a cell describes the lowest band poorly, and overstates a localised mode's participation ratio.", "columns": ["per cent of the modes", "their mean diffusivity in mm²/s", "per cent of the conductivity at 300 K", "their mean participation ratio at Γ", "per cent of the infrared intensity at Γ, by the Born charges of every cell"], "by_wavenumber_per_cm": {"0 to 100": [5.8, 0.849, 17.7, 0.42, 0.2], "100 to 200": [12.3, 0.643, 27.6, 0.44, 1.0], "200 to 300": [12.5, 0.506, 20.6, 0.41, 2.5], "300 to 400": [12.0, 0.42, 14.7, 0.45, 4.2], "400 to 500": [11.0, 0.31, 8.6, 0.43, 7.7], "500 to 600": [7.6, 0.252, 4.1, 0.33, 6.0], "600 to 700": [7.0, 0.212, 2.6, 0.25, 5.4], "700 to 800": [6.0, 0.212, 1.8, 0.26, 5.6], "800 to 900": [4.6, 0.12, 0.6, 0.17, 6.3], "900 to 1000": [5.0, 0.136, 0.6, 0.14, 12.5], "1000 to 1100": [5.4, 0.16, 0.5, 0.13, 15.7], "1100 to 1200": [5.3, 0.188, 0.5, 0.13, 12.8], "1200 to 1300": [2.0, 0.146, 0.1, 0.08, 4.8], "1300 to 1400": [1.3, 0.137, 0.0, 0.05, 5.3], "1400 to 1500": [1.2, 0.119, 0.0, 0.04, 5.9], "1500 to 1600": [0.7, 0.09, 0.0, 0.04, 2.6], "1600 to 1700": [0.1, 0.009, 0.0, 0.03, 0.3], "2000 to 2100": [0.2, 0.014, 0.0, 0.02, 1.0]}}, "dielectric_response": {"method": "Perturbation theory in r²SCAN+rVV10 by our DFT code, on a shifted 2×2×2 mesh, with the ions' part from the harmonic modes at Γ. One soft mode can dominate that part in a cell, so these are medians over every cell.", "known_error": "These weren't themselves checked against measurements. In 356 oxide cells both constants were a median 2% above those of a method in VASP, whose static constant erred by about 25% against measured oxides. That one was 1.6 to 1.8 times too high for five of nine films with much La or Zr, and only 0.4 to 0.6 of the four highest measured constants, those of Nb₂O₅, SrTa₂O₆, LaLuO₃ and a bismuth borate.", "electronic_dielectric_constant": 2.32, "static_dielectric_constant": 5.19, "mean_born_charges_e": {"Al": 2.75, "B": 2.16, "Mg": 2.04, "O": -1.63, "Si": 3.16}}, "notes_on_the_results": {"caution": ["In these cells, as last relaxed in r²SCAN+rVV10 by our DFT code, boron has only two neighbours within 2 Å at 3 of 49 sites. The learned potential's fast quench often leaves such atoms, which a real glass needn't have. In r²SCAN+rVV10, cells with them typically have a harmonic mode at 1,800 to 2,100 cm⁻¹, which cells without them lack."]}, "run_times": ["r²SCAN+rVV10 relaxation, perturbation theory with a field and Allen–Feldman sums in our DFT code, 6 runs (98 to 101 atoms): 375 to 452 s each on 16 vCPUs (AMD EPYC)."]}